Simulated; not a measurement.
{"series": "Scattering at the faces of Mo (bcc), with about 4 Cl atoms on each nm², laid at random and annealed", "what_changes": "the face", "about": "These values are gathered from the members' own records, and the series may have further members that aren't given here. A pair of members is compared in the methods that have both. The methods disagree on it if two put it in opposite orders, each by more than any stated margin, and it's otherwise too close to tell if one is within that margin. Signs are counted likewise. A percentage is null where the mean size is within the margin. Agreement between methods doesn't show that they're right.", "quantities": [{"quantity": "drift_lost", "methods_and_checks": ["Plane-wave PAW DFT in the DFT code gave the probabilities with which the face reflects each Bloch state at the Fermi level of a half-infinite crystal into each other one. Boltzmann's equation then gave what that costs a current along the face, with the crystal's own band velocities and one mean free path for all states. Nothing is fitted. Structures were relaxed in r²SCAN (with rVV10 under a sheet), in cells about 1 nm wide, but for steps and ordered layers. A learned potential first relaxed any defects and roughness, and annealed or melted any cover that was laid at random, which may have ordered. All methods share those structures. Faces and their endings were chosen by their geometry, and not by their energies. drift_lost is 0 for a face that keeps every electron's velocity along it, and 1 for a diffuse one, and it passes 1 where electrons are turned back. One minus it is the specularity that gives a thick film the same resistivity under Fuchs' boundary condition on this crystal's own Fermi surface. That isn't the one that the free-electron formula would fit, nor the share that keeps its wavevector. The added resistivity times the thickness is for one such face on a film that is much thicker than the mean free path, and doesn't depend on that path. Both are means over the current's directions in the face, unless one is named. A point defect's cross-section is the rise in drift_lost over the flat bare face's, times the area for each defect. The atoms are frozen. Left out are roughness on scales beyond the cell, any conduction by surface states or by a covering layer itself, collisions while an electron lingers at the face, and a thin film's own quantised bands. This method missed its lab check. The main method differed from 14 measured rises in resistivity of thin single-crystal films, of 6 elemental metals, by a factor of 1.8 on average (all too low), with a guessed roughness or cover and the other face diffuse. In the one magnet it was over fourfold too low. It differed from 12 measured effects of covering or roughening a face by a factor of 2.0 on average, and on differences between one metal's covers did hardly better than predicting none. Nearly all of those measurements are from one laboratory. No compound has a firm check. Earlier calculations of scattering at faces missed too. For adsorbates in eight small cells, a cutoff of 570 eV, a thicker slab and a denser self-consistent mesh each moved drift_lost by at most 1.5%, four times the summed k-points by at most 3% (but one bare face's by 7%), and a deeper and finer relaxation by at most 6%. Cells 1.5 times as wide moved it by at most 3% for four rough faces and by +13% for an oxidised one, and raised four lone adsorbates' cross-sections by 0 to 23%. A smearing of 0.2 eV can itself change a face's reflections. Quantum wave packets, in tight-binding models fitted to DFT, were run on wide unrelaxed films 4 to 10 nm thick, with a lifetime of 15 fs. Their rise over the bulk's resistivity was the following multiple of this model's for the same finite film: 1.07 to 1.4 for rough Cu(111) and Cu(100), 1.4 to 1.6 for rough Rh(111), 1.6 to 2.4 for rough Mo(100), 0.8 to 0.9 for flat Cu(111), 1.2 to 1.3 for flat Rh(111), and 1.6 to 1.9 for flat Mo(100). On flat Cu(100) they gave a rise of 2 to 4%, where this model gives under 0.5%."], "members": [{"member": "Mo(110)", "r²SCAN": 0.523, "PBEsol": 0.531, "LAK": 0.524}, {"member": "Mo(100)", "note": "In this cell the flat bare face is reconstructed, with its outermost atoms 0.25 Å rms off the crystal's period. It may differ in another cell or when warm.", "r²SCAN": 0.746, "PBEsol": 0.745, "LAK": 0.747}, {"member": "Mo(211)", "note": "The two samples have the same energy within 5 meV, and are probably one ordered structure, so their mean isn't one over disorder.", "r²SCAN": 0.655, "PBEsol": 0.672, "LAK": 0.652}], "agreement": {"margin": 0.02, "all methods": {"on_each_member's_sign": {"agree": 3, "disagree": 0}, "on_each_pair's_order": {"agree": 3, "disagree": 0}}, "PBEsol against r²SCAN": {"on_each_member's_sign": {"agree": 3, "disagree": 0}, "on_each_pair's_order": {"agree": 3, "disagree": 0}, "mean_difference": 0.008, "mean_absolute_difference_as_percent_of_the_mean_size": 1.4, "mean_absolute_difference_in_changes_between_members_as_percent_of_their_mean_size": 8.1}, "LAK against r²SCAN": {"on_each_member's_sign": {"agree": 3, "disagree": 0}, "on_each_pair's_order": {"agree": 3, "disagree": 0}, "mean_difference": -0.000333, "mean_absolute_difference_as_percent_of_the_mean_size": 0.3, "mean_absolute_difference_in_changes_between_members_as_percent_of_their_mean_size": 1.8}}}, {"quantity": "one face's added resistivity times the film's thickness, in µΩ cm nm", "methods_and_checks": ["Plane-wave PAW DFT in the DFT code gave the probabilities with which the face reflects each Bloch state at the Fermi level of a half-infinite crystal into each other one. Boltzmann's equation then gave what that costs a current along the face, with the crystal's own band velocities and one mean free path for all states. Nothing is fitted. Structures were relaxed in r²SCAN (with rVV10 under a sheet), in cells about 1 nm wide, but for steps and ordered layers. A learned potential first relaxed any defects and roughness, and annealed or melted any cover that was laid at random, which may have ordered. All methods share those structures. Faces and their endings were chosen by their geometry, and not by their energies. drift_lost is 0 for a face that keeps every electron's velocity along it, and 1 for a diffuse one, and it passes 1 where electrons are turned back. One minus it is the specularity that gives a thick film the same resistivity under Fuchs' boundary condition on this crystal's own Fermi surface. That isn't the one that the free-electron formula would fit, nor the share that keeps its wavevector. The added resistivity times the thickness is for one such face on a film that is much thicker than the mean free path, and doesn't depend on that path. Both are means over the current's directions in the face, unless one is named. A point defect's cross-section is the rise in drift_lost over the flat bare face's, times the area for each defect. The atoms are frozen. Left out are roughness on scales beyond the cell, any conduction by surface states or by a covering layer itself, collisions while an electron lingers at the face, and a thin film's own quantised bands. This method missed its lab check. The main method differed from 14 measured rises in resistivity of thin single-crystal films, of 6 elemental metals, by a factor of 1.8 on average (all too low), with a guessed roughness or cover and the other face diffuse. In the one magnet it was over fourfold too low. It differed from 12 measured effects of covering or roughening a face by a factor of 2.0 on average, and on differences between one metal's covers did hardly better than predicting none. Nearly all of those measurements are from one laboratory. No compound has a firm check. Earlier calculations of scattering at faces missed too. For adsorbates in eight small cells, a cutoff of 570 eV, a thicker slab and a denser self-consistent mesh each moved drift_lost by at most 1.5%, four times the summed k-points by at most 3% (but one bare face's by 7%), and a deeper and finer relaxation by at most 6%. Cells 1.5 times as wide moved it by at most 3% for four rough faces and by +13% for an oxidised one, and raised four lone adsorbates' cross-sections by 0 to 23%. A smearing of 0.2 eV can itself change a face's reflections. Quantum wave packets, in tight-binding models fitted to DFT, were run on wide unrelaxed films 4 to 10 nm thick, with a lifetime of 15 fs. Their rise over the bulk's resistivity was the following multiple of this model's for the same finite film: 1.07 to 1.4 for rough Cu(111) and Cu(100), 1.4 to 1.6 for rough Rh(111), 1.6 to 2.4 for rough Mo(100), 0.8 to 0.9 for flat Cu(111), 1.2 to 1.3 for flat Rh(111), and 1.6 to 1.9 for flat Mo(100). On flat Cu(100) they gave a rise of 2 to 4%, where this model gives under 0.5%."], "members": [{"member": "Mo(110)", "r²SCAN": 5.51, "PBEsol": 5.44, "LAK": 5.7}, {"member": "Mo(100)", "note": "In this cell the flat bare face is reconstructed, with its outermost atoms 0.25 Å rms off the crystal's period. It may differ in another cell or when warm.", "r²SCAN": 9.54, "PBEsol": 9.12, "LAK": 10.05}, {"member": "Mo(211)", "note": "The two samples have the same energy within 5 meV, and are probably one ordered structure, so their mean isn't one over disorder.", "r²SCAN": 7.52, "PBEsol": 7.49, "LAK": 7.74}], "agreement": {"margin": 0.3, "all methods": {"on_each_member's_sign": {"agree": 3, "disagree": 0}, "on_each_pair's_order": {"agree": 3, "disagree": 0}}, "PBEsol against r²SCAN": {"on_each_member's_sign": {"agree": 3, "disagree": 0}, "on_each_pair's_order": {"agree": 3, "disagree": 0}, "mean_difference": -0.173, "mean_absolute_difference_as_percent_of_the_mean_size": 2.3, "mean_absolute_difference_in_changes_between_members_as_percent_of_their_mean_size": 9.7}, "LAK against r²SCAN": {"on_each_member's_sign": {"agree": 3, "disagree": 0}, "on_each_pair's_order": {"agree": 3, "disagree": 0}, "mean_difference": 0.307, "mean_absolute_difference_as_percent_of_the_mean_size": 4.1, "mean_absolute_difference_in_changes_between_members_as_percent_of_their_mean_size": 7.9}}}]}